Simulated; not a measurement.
{"formula": "Ba3CaPa2O9", "space_group": "P-3m1", "property": "lattice thermal conductivity", "of": {"temperature_K": 300}, "method": {"name": "harmonic phonons by finite displacements in r²SCAN", "program": "Our DFT code for the forces and phonopy 4.13 for the interpolation, with our own scripts for the force constants and sums", "known_error": "In our tests of r²SCAN, 11 of 136 crystals with a measured structure had an imaginary mode, and in 7 crystals whose lowest mode was at 20i to 73i cm⁻¹, VASP's lay within 9 cm⁻¹ of it."}, "notes": ["The vibrations are calculated without spin–orbit coupling, which can shift them with such heavy atoms.", "The remaining notes are on the crystal's structure and ground state.", "Few compounds of Pa have been made, so a missing competing phase is likelier than usual.", "Where empty 5f levels set the gap, that in r²SCAN can be far narrower than a hybrid functional's, and we haven't tested it against measurement.", "With spin–orbit coupling a gap in r²SCAN is usually too narrow, so it needn't be nearer the real one than the gap without."], "caution": "Some of these results are doubtful; see the notes after them.", "structure": {"cell": {"a": 6.235, "c": 7.674}, "sites": [["Ba", "1a", 0, 0, 0], ["Ba", "2d", "1/3", "2/3", 0.3551], ["Ca", "1b", 0, 0, 0.5], ["Pa", "2d", "1/3", "2/3", 0.8304], ["O", "3e", 0.5, 0, 0], ["O", "6i", 0.1732, 0.8268, 0.6722]], "relaxed_in": "r²SCAN", "starting_structure": "a calculated one from the Alexandria database"}, "values": {"conductivity_W_per_m_K": null}, "ground_state": {"method": "r²SCAN", "program": "our DFT code", "energy_above_hull_meV_per_atom": 3, "magnetic_order": "none"}, "notes_on_the_results": {"notes": ["No conductivity was calculated, since the Boltzmann equation needs every phonon to be real.", "There are imaginary modes at 4 of the 4 wavevectors that were calculated. The lowest calculated mode is 154i cm⁻¹ at A. It has 100% of its kinetic energy on O, and moves the atoms mostly perpendicular to c. O moves furthest. So the crystal would distort at 0 K, unless zero-point motion prevents it. Heat can make such a structure stable, which harmonic phonons can't show."]}, "run_times": {"this_property": ["Our DFT code, r²SCAN single point, 17 runs (15 atoms, 4×4×4 k-mesh): 9 to 36 s each on 4 vCPUs, summing to 5.3 min.", "Our DFT code, r²SCAN single point, 36 runs (30 atoms, 32 k-points): 11 to 38 s each on 16 vCPUs, summing to 13 min.", "Our DFT code, r²SCAN DFPT permittivity and Born charges with their ground state (15 atoms, 36 k-points, 48-point k-mesh for the field's response in a reduced basis, 192-point k-mesh for the sum of the electric susceptibility): 2.1 min on 16 vCPUs (Intel Xeon).", "phonopy, phonon spectrum and thermal properties from given force constants (15 atoms): 9 s on 4 vCPUs (Intel Xeon).", "phonopy, phonon density of states from given force constants (15 atoms): 4 s on 4 vCPUs (Intel Xeon).", "Together these used 4.5 vCPU-hours."]}}